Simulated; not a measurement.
{"formula": "Sr2TeI2", "space_group": "P-3m1", "property": "effective masses", "method": {"name": "r²SCAN+rVV10 without spin–orbit coupling or phonons, as the bare bands' conductivity masses, averaged over each edge's carriers at 300 K", "program": "The DFT code and BoltzTraP2 26.3.1", "known_error": "In our tests against HSE06 with spin–orbit coupling, r²SCAN's mean masses were 8% off for the electrons of 12 semiconductors and 13% off for the holes of nine, which were mostly too light."}, "notes": ["A carrier's mass is the harmonic mean over directions.", "The distance to the next band is the least at one k-point, among the states within 0.1 eV of the edge.", "Spin–orbit coupling on its heavy atoms can change the masses markedly.", "Spin–orbit coupling splits a degenerate valence top, and can make the holes' density-of-states mass lighter.", "The remaining notes are on the crystal's structure and ground state.", "The gap in r²SCAN+rVV10 is typically 20 to 30% too narrow, by our tests.", "With spin–orbit coupling a gap in r²SCAN+rVV10 is usually too narrow, so it needn't be nearer the real one than the gap without."], "values": {"electron_mass_mₑ": 0.51, "electron_masses_by_direction_mₑ": {"in the ab plane": 0.44, "along c": 0.77}, "electron_density_of_states_mass_mₑ": 1.3, "effective_density_of_conduction_states_at_300_K_per_cm3": 3.6e+19, "conduction_bottom_at": "M", "distance_to_the_next_conduction_band_eV": 1.54, "hole_mass_mₑ": 1.4, "hole_masses_by_direction_mₑ": {"in the ab plane": 1.1, "along c": 6.1}, "hole_density_of_states_mass_mₑ": 2.7, "effective_density_of_valence_states_at_300_K_per_cm3": 1.1e+20, "valence_top_at": "Γ", "distance_to_the_next_valence_band_eV": 0.0}, "structure": {"cell": {"a": 4.734, "c": 10.806}, "sites": [["Sr", "2d", "1/3", "2/3", 0.1782], ["Te", "1a", 0, 0, 0], ["I", "2d", "1/3", "2/3", 0.655]], "relaxed_in": "r²SCAN+rVV10", "starting_structure": "a calculated one from the Alexandria database"}, "ground_state": {"method": "r²SCAN+rVV10", "program": "dft", "energy_above_hull_meV_per_atom": 9, "magnetic_order": "none"}, "notes_on_the_results": {"notes": ["Two bands meet at the valence top, to within 5 meV.", "The remaining notes are on the crystal's structure and ground state.", "The crystal's relaxation began in space group C2/m with 5 atoms in the primitive cell, and ended within 0.03 Å of the higher symmetry of space group P-3m1."]}, "run_times": {"this_property": ["r²SCAN+rVV10 single point with band energies, 3 runs (5 atoms, 50 k-points): from 5 s (bands at 1 k-point) to 16 s (bands at 21 k-points) on 4 vCPUs, summing to 31 s.", "r²SCAN+rVV10 single point with band energies, 4 runs (5 atoms, 50 k-points): from 5 s (bands at 320 k-points) to 10 s (bands at 260 k-points) on 16 vCPUs, summing to 27 s.", "BoltzTraP2, band interpolation and Boltzmann transport (5 atoms, 4 bands, 592 irreducible k-points): 24 s on 4 vCPUs (Intel Xeon).", "Together these used 11 vCPU-minutes."]}}